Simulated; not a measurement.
{"formula": "VPd2Pt6", "space_group": "C2/m", "property": "plasma frequency and Fermi velocity", "method": {"name": "r²SCAN", "program": "The DFT code and BoltzTraP2 26.3.1", "known_error": "In our tests on 28 metals, its plasma frequencies missed the measured ones by 13% in the median and were mostly too high, most of all in the magnets Fe and FeSn, at 1.7 and 2.6 times the measured."}, "notes": ["The sums over the Fermi surface are at 300 K, without spin–orbit coupling. The plasma frequency is Drude's, unscreened. All electrons are taken to have one mean free path λ, which isn't calculated. Correlations that make electrons heavier are left out.", "These are the figures of the magnetic order that is given, and can change much with that order.", "The remaining notes are on the crystal's structure and ground state.", "r²SCAN can give a metal moments that are too large, or that the real one lacks, and can choose the wrong order."], "caution": "Some of these results are doubtful; see the notes after them.", "values": {"plasma_frequency_eV": 3.99, "rms_fermi_velocity_1e5_m_per_s": 2.91, "resistivity_times_mean_free_path_1e-16_ohm_m2": 10.5, "lowest_plasma_frequency_eV": 3.06, "highest_plasma_frequency_eV": 4.78, "resistivity_times_mean_free_path_along_best_axis_1e-16_ohm_m2": 8.08, "resistivity_times_mean_free_path_along_worst_axis_1e-16_ohm_m2": 15.3}, "structure": {"cell": {"a": 12.053, "b": 2.774, "c": 8.277, "beta": 103.13}, "sites": [["V", "2a", 0, 0, 0], ["Pd", "4i", 0.3395, 0, 0.7824], ["Pt", "4i", 0.0036, 0, 0.6765], ["Pt", "4i", 0.3341, 0, 0.4466], ["Pt", "4i", 0.3362, 0, 0.1055]], "relaxed_in": "r²SCAN", "starting_structure": "a calculated one from the Alexandria database"}, "ground_state": {"method": "r²SCAN", "program": "dft", "energy_above_hull_meV_per_atom": 58, "magnetic_order": "antiferromagnetic"}, "notes_on_the_results": {"notes": ["The plasma frequency is 4.78 eV along b, 3.96 at 26° from the normal to the ab plane and 3.06 at 4° from [10−1], with a root mean square of 3.99. On their own k-mesh, these sums have 1.08 states per eV and atom at the Fermi level.", "The resistivity times λ is 8.08 × 10⁻¹⁶ Ω m² along b, 10.3 at 20° from the normal to the ab plane and 15.3 at 20° from a, with a harmonic mean of 10.5.", "These figures aren't quite converged: between the two densest k-meshes that were used, the lowest, the middle and the highest plasma frequency differ by 0.11, 0.15 and 0.29 eV, and their root mean square by 5%.", "A check of the slopes at some points suggests that the interpolation makes the plasma frequency about 6% too low."]}, "run_times": {"this_property": ["r²SCAN single point with band energies, 57 runs (18 atoms, 350 k-points, spin-polarised): from 2.5 min (bands at 292 k-points) to 5.8 min (bands at 291 k-points) on 16 vCPUs (Intel Xeon), summing to 3.9 h.", "BoltzTraP2, band interpolation and Boltzmann transport, 3 runs (18 atoms, 30 bands): from 7 s (158 irreducible k-points) to 11 s (1,106 irreducible k-points) on 4 vCPUs (AMD EPYC), summing to 26 s.", "BoltzTraP2, band interpolation and Boltzmann transport, 2 runs (18 atoms, 30 bands): 33 s (3,212 irreducible k-points) and 3.4 min (9,026 irreducible k-points) on 32 vCPUs (Intel Xeon).", "Together these used 65 vCPU-hours."]}}